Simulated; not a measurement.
{"molecule": "NbCl4(NCO)", "what": "The cross section and rate for the ionisation of tetrachloro(isocyanato)niobium by electrons, with its polarisability, in the gas", "formula": "CCl4NNbO", "ligands": {"NCO": "isocyanato"}, "about": "Each species is calculated as one molecule in vacuum, in its lowest form found. Molecules are chosen to fill series, and some have never been made.", "series": ["The ions of NbCl4X, in the gas"], "method": {"structure": "The lowest form found of the neutral, a singlet, from starts that the learned potential OrbMol-v2 proposed. It was relaxed in ωB97X-D3(BJ), in PySCF.", "cross_section": "The binary-encounter-Bethe (BEB) model of Kim and Rudd (Phys. Rev. A 50, 3954), a formula with no fitted constant, on the binding and kinetic energies of Hartree–Fock orbitals from PySCF 2.15.1. Those are in def2-TZVP. The level with the largest share (69%) of the orbital that ωB97X-D3(BJ)'s ion lacks is moved to ωB97M-V's vertical ionisation energy, as is any that lies above that, and the others keep Hartree–Fock's energies, which are often too deep. The rates depend strongly on those levels, so they're rougher than the peak. It's the total over all the ions that a collision gives, but leaves out excitation followed by autoionisation. Orbitals of like energies are listed together. Atoms beyond Ne have that basis uncontracted, and SBKJC core potentials, after Huo and Kim (Chem. Phys. Lett. 319, 576). Ionisation from those cores is left out.", "on_G₀W₀'s_levels": "The same sum, on ωB97X-D3(BJ)'s orbitals in that basis, with their binding energies from PySCF's G₀W₀ (density-fitted, by analytic continuation), and with no level moved. Each estimates a band of the photoelectron spectrum, without spin–orbit coupling, though beyond about 20 eV a real band often breaks up into satellites. Levels that DFT puts deeper than 40 eV only keep DFT's energies, and are marked so. A level's make-up is Löwdin's, in the free atoms' orbitals.", "dipole_and_polarisability": "ωB97M-V without its VV10 term, in PySCF, with all electrons in x2c-TZVPPall and diffuse functions. The polarisability is the electronic part alone, from the dipole in small static fields."}, "checks_against_measurements": ["On 1 measured peak cross section of a transition metal's compound, BEB on Hartree–Fock's levels is off by 0.30 Å² (2.0%), but that is too few to judge. BEB on G₀W₀'s levels is off by 9.7%.", "The rates, and the cross sections away from the peak, aren't checked.", "On 23 measured first photoelectron bands of transition metals' compounds (mostly closed shells), G₀W₀ is off by a mean of 0.25 eV (2.6%) and at most 0.7 eV, which passes the limit of 5% that was set beforehand. Their deeper levels aren't checked.", "On 16 measured polarisabilities (of hydrides, halides, three metallocenes and OsO4), ωB97M-V is off by a mean of 0.31 Å³ (3.6%), which passes the limit of 6% that was set beforehand, as do its trends. It had no case like this one, so this counts as unchecked."], "vertical_ionisation_energy_eV": {"ωB97M-V": 11.01, "PBE0-D3(BJ)": 10.71, "r²SCAN-D4": 10.39, "B2GP-PLYP-D3(BJ)": 11.07, "CCSD(T)": 11.01}, "Hartree–Fock_orbitals_[binding_eV,kinetic_eV,electrons]": [[12.3, 36.0, 4, "moved to the ionisation energy"], [12.6, 33.3, 4], [13.2, 27.5, 2], [13.4, 23.7, 2], [14.2, 24.8, 4], [14.8, 25.8, 2], [15.2, 26.7, 4], [15.7, 27.0, 6], [18.3, 45.9, 4], [19.9, 60.1, 2], [21.3, 63.5, 2], [29.6, 16.1, 2], [30.3, 16.1, 6], [34.3, 59.6, 2], [40.6, 75.5, 2], [51.3, 45.7, 6], [81.0, 31.4, 2], [311.0, 435.9, 2], [424.5, 601.8, 2], [561.6, 794.4, 2]], "BEB_cross_section_Å²": {"12 eV": 0.193, "15 eV": 1.51, "20 eV": 5.76, "30 eV": 12.1, "50 eV": 17.5, "70 eV": 18.9, "100 eV": 18.7, "200 eV": 15.0, "500 eV": 8.92, "1000 eV": 5.43}, "its_peak": {"eV": 78, "Å²": 19.0}, "BEB_rate_coefficient_for_Maxwellian_electrons_m³_per_s": {"kT = 2 eV": {"value": 2.3e-16, "with_the_methods'_highest_and_lowest_ionisation_energies": [2.2e-16, 2.8e-16]}, "kT = 3 eV": {"value": 2.4e-15, "with_the_methods'_highest_and_lowest_ionisation_energies": [2.4e-15, 2.8e-15]}, "kT = 5 eV": {"value": 2e-14, "with_the_methods'_highest_and_lowest_ionisation_energies": [2e-14, 2.1e-14]}, "kT = 10 eV": {"value": 1.2e-13, "with_the_methods'_highest_and_lowest_ionisation_energies": [1.2e-13, 1.2e-13]}}, "on_G₀W₀'s_levels": {"G₀W₀_levels_[binding_eV,kinetic_eV,electrons,make-up]": [[11.2, 40.3, 4, "53% Cl 3p, 28% N 2p"], [11.5, 32.2, 4, "74% Cl 3p"], [12.0, 28.6, 2, "92% Cl 3p"], [12.3, 24.0, 2, "100% Cl 3p"], [13.0, 25.4, 4, "89% Cl 3p"], [13.4, 26.2, 2, "89% Cl 3p"], [13.8, 27.9, 4, "61% Cl 3p, 23% Nb 4d"], [14.2, 27.5, 6, "72% Cl 3p, 21% Nb 4d"], [16.3, 45.4, 4, "39% O 2p, 36% C 2p"], [17.2, 63.9, 2, "47% O 2p, 21% N 2p"], [18.2, 61.4, 2, "31% N 2p, 22% O 2p"], [25.0, 16.4, 4, "90% Cl 3s"], [25.5, 16.0, 4, "88% Cl 3s"], [28.9, 61.2, 2, "44% N 2s, 26% C 2p"], [34.5, 76.8, 2, "55% O 2s"], [45.5, 45.4, 6, "97% Nb 4p", "DFT's"], [70.8, 31.4, 2, "97% Nb 4s", "DFT's"], [284.1, 435.2, 2, "99% C 1s", "DFT's"], [393.2, 601.2, 2, "100% N 1s", "DFT's"], [525.0, 793.7, 2, "100% O 1s", "DFT's"]], "BEB_cross_section_Å²": {"12 eV": 0.226, "15 eV": 2.6, "20 eV": 7.84, "30 eV": 15.0, "50 eV": 20.9, "70 eV": 22.1, "100 eV": 21.6, "200 eV": 17.1, "500 eV": 10.1, "1000 eV": 6.09}, "its_peak": {"eV": 74, "Å²": 22.2}, "BEB_rate_coefficient_for_Maxwellian_electrons_m³_per_s": {"kT = 2 eV": 3.4e-16, "kT = 3 eV": 3.5e-15, "kT = 5 eV": 2.6e-14, "kT = 10 eV": 1.5e-13}, "agreement": "Its first level, at 11.19 eV, is 2% above ωB97M-V's vertical ionisation energy. Its peak is 17% above that on Hartree–Fock's levels, and its rate at kT = 3 eV is 44% above theirs."}, "in_ωB97M-V": {"dipole_moment_D": 0.2, "mean_polarisability_Å³": 19.7}, "atoms_in_ωB97X-D3(BJ)_Å": "Nb 0.000 0.000 0.000; Cl -1.538 -1.445 -0.804; Cl -0.588 1.566 1.522; Cl 2.145 -0.162 -0.688; Cl -0.463 1.483 -1.712; O 0.860 -2.684 3.298; C 0.629 -1.980 2.405; N 0.389 -1.249 1.475", "run_times": ["ωB97X-D3(BJ) relaxations of a neutral species, with its vibrations, and its single points in four functionals and with spin–orbit coupling, and its ions at that structure, its Hartree–Fock orbitals and its dipole in small fields, in PySCF (8 atoms): 1,483 s on 8 vCPUs (AMD EPYC).", "ωB97X-D3(BJ) single points of a neutral and its cation, with the neutral's Hartree–Fock orbitals and G0W0 levels, in PySCF (8 atoms): 221 s on 8 vCPUs (Intel Xeon)."]}